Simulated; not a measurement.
{"material": "amorphous Si₃₆Se₃₃Te₃₁", "family": "selector and phase-change alloys", "design": {"base": "Te", "second": "Si", "second_percent": 36, "third": "Se", "third_percent": 33, "fourth": null, "fourth_percent": 0}, "nominal_atomic_percent": {"Se": 33.0, "Si": 36.0, "Te": 31.0}, "method": "One cell of this glass, which learned potentials quenched from the melt and DFT then relaxed. One cell's values scatter about the glass's. The melts were cooled under a load, which was chosen to bring six trial glasses near their measured densities. So fast a quench leaves more disorder than a real glass has, and the composition may really crystallise or unmix. VASP then calculated the cells in r²SCAN+rVV10 at one k-point, without spin. A cell counts as relaxed if no force is over 0.15 eV/Å. A learned potential proposes how the ions follow a strain or a field, and directions in which it slides are pinned. That can leave one cell's modulus a fifth too high. The moduli are Voigt's averages, an upper bound. Neighbours are counted within 0.4 Å of the sum of their covalent radii but not across four-membered rings, and their means are over the atoms. The mean bond length averages each kind of bond's median. The formation energy is from the elements' crystals and molecules, whose runs had their own cutoff and k-meshes, with no correction. The electrons' responses are plain r²SCAN's. The spectrum is of independent electrons on a finer mesh, with the empty bands raised by HSE06's shift. Tauc's line is fitted where α is 100,000 to 400,000 per cm. The index is at 1550 nm, from that spectrum alone. The index leaves out the defects' absorption, below the Tauc gap or under 0.25 eV in r²SCAN. A nearly gapless cell's index can be a fifth from the others'.", "check_against_measurements": {"summary": "Against measurements on chalcogenide films and glasses, this method's mean error, and its root-mean-square error in a change, were: density 3% low and 4% (32 cases, and 1 with no value); Young's modulus 14% low and 20% (32 cases); index 7% high and 11% (18 cases); dielectric constant κ 4% high and 24% (8 cases, and 2 with no value); Tauc gap 22% low and 29% (27 cases). Over amorphous materials of all sorts, they were 1% high and 2% for 50 bond lengths, and 1% high and 13% for 53 coordination numbers. Between like materials the Tauc gap did no better than predicting no change. There were too few cases to judge dielectric constant κ. No formation energy or thermal conductivity was compared.", "properties": {"density": {"bar": "met", "least_change_taken_as_resolved": "10%"}, "Young's modulus": {"bar": "missed, with an error in a change of 20%, against a bar of 13% and 44% for predicting no change", "least_change_taken_as_resolved": "22%"}, "refractive index": {"bar": "missed, with an error in a change of 11%, against a bar of 3.5% and 22% for predicting no change", "least_change_taken_as_resolved": "13%"}, "mean bond length": {"bar": "missed, with an error in a change of 2.7% among films, against a bar of 2% and 22% for predicting no change", "least_change_taken_as_resolved": "4%"}, "mean coordination number": {"bar": "missed, with an error in a change of 13% (15% among films), against a bar of 10% and 69% for predicting no change", "least_change_taken_as_resolved": "17%"}}, "failed": {"Tauc gap, between like materials": "an error in a change of 29%, against a bar of 9% and 24% for predicting no change"}}, "atoms_in_the_cell": {"Se": 33, "Si": 36, "Te": 31}, "density_g_per_cm3": 3.693, "youngs_modulus_gpa": 9.768, "mean_coordination": 2.72, "mean_bond_length_angstrom": 2.406, "formation_energy_ev_per_atom": -0.192, "static_dielectric_constant": 6.686, "refractive_index": 2.358, "tauc_gap_ev": 1.889, "bulk_modulus_gpa": 7.26, "shear_modulus_gpa": 3.828, "electronic_dielectric_constant": 5.434, "hse06_gap_between_levels_at_gamma_ev": 1.738, "failures": [], "structure_from_the_learned_potential": {"cubic_cell_side_angstrom": 15.198, "positions_angstrom": {"Se": [[3.134, 0.285, 14.343], [7.248, 1.512, 7.828], [8.985, 5.395, 9.75], [1.351, 7.594, 9.292], [4.258, 9.494, 7.346], [14.611, 15.117, 8.076], [12.24, 9.262, 2.838], [1.123, 4.359, 7.404], [13.409, 6.228, 7.214], [0.138, 1.525, 11.465], [6.082, 5.574, 11.966], [1.629, 12.345, 4.417], [1.734, 10.615, 11.804], [3.321, 3.013, 11.749], [3.4, 1.759, 7.934], [7.794, 0.462, 0.598], [14.336, 13.962, 2.275], [6.418, 7.843, 0.641], [12.003, 5.305, 11.82], [6.986, 4.635, 2.176], [10.267, 12.109, 9.144], [2.516, 12.822, 1.038], [1.346, 3.236, 15.08], [11.636, 10.477, 14.165], [9.839, 6.569, 2.084], [5.567, 4.906, 8.309], [4.573, 10.745, 14.29], [5.131, 3.389, 14.793], [1.259, 7.993, 5.836], [9.589, 13.522, 13.252], [10.215, 2.955, 1.569], [7.241, 13.722, 10.417], [12.288, 15.009, 11.044]], "Si": [[2.007, 9.111, 7.684], [11.035, 9.02, 12.484], [13.848, 0.242, 12.66], [3.19, 2.52, 13.965], [10.538, 4.625, 3.147], [6.913, 4.485, 10.112], [12.787, 0.489, 6.768], [1.561, 1.07, 0.615], [9.395, 0.878, 2.231], [7.109, 4.838, 4.467], [9.792, 4.697, 11.8], [6.941, 2.356, 11.17], [14.732, 15.041, 0.304], [0.469, 6.554, 7.453], [12.067, 7.133, 2.031], [9.513, 11.295, 13.842], [5.71, 6.531, 2.393], [4.668, 9.289, 0.842], [2.625, 11.691, 9.961], [5.427, 3.487, 12.554], [4.276, 15.061, 8.879], [3.481, 9.43, 12.712], [9.014, 13.761, 0.259], [2.731, 7.988, 0.839], [14.054, 4.016, 7.262], [11.313, 6.831, 13.409], [9.899, 14.458, 5.813], [5.4, 2.796, 7.393], [13.796, 1.061, 9.868], [1.382, 13.863, 2.729], [2.398, 11.154, 2.607], [8.466, 11.436, 7.882], [6.386, 12.253, 8.793], [4.667, 10.646, 9.327], [6.349, 0.531, 9.745], [10.991, 9.986, 8.657]], "Te": [[9.08, 5.836, 13.944], [8.77, 8.906, 8.003], [0.823, 9.348, 1.805], [13.267, 6.968, 15.013], [10.911, 14.113, 1.861], [8.593, 12.282, 5.538], [0.937, 11.364, 8.109], [5.002, 13.468, 7.065], [8.114, 11.454, 0.73], [5.09, 8.741, 10.916], [8.631, 9.693, 12.128], [4.747, 10.38, 3.099], [12.966, 5.22, 3.393], [14.873, 13.375, 13.635], [10.511, 0.666, 7.86], [9.427, 4.402, 5.402], [2.5, 7.291, 13.624], [13.497, 2.456, 5.345], [6.39, 7.241, 4.724], [5.243, 3.173, 4.932], [12.672, 3.2, 9.21], [12.52, 9.07, 10.412], [2.775, 14.109, 10.668], [10.761, 8.774, 4.9], [12.248, 13.901, 5.103], [8.286, 0.695, 4.445], [9.336, 2.184, 11.97], [3.246, 6.003, 2.298], [2.232, 1.0, 3.043], [12.593, 9.853, 6.691], [12.985, 1.458, 14.683]]}}, "structure_relaxed_by_dft": {"cubic_cell_side_angstrom": 15.045, "positions_angstrom": {"Se": [[3.098, 0.322, 14.281], [7.094, 1.472, 7.814], [9.001, 5.349, 9.699], [1.229, 7.519, 9.097], [4.071, 9.468, 7.153], [14.473, 14.956, 7.802], [12.209, 9.36, 2.885], [1.027, 4.401, 6.993], [13.096, 6.184, 7.163], [0.159, 1.529, 11.223], [6.144, 5.562, 11.961], [1.601, 12.054, 4.381], [1.619, 10.348, 11.668], [3.302, 3.063, 11.731], [3.264, 1.844, 8.012], [7.878, 0.764, 0.434], [14.169, 13.688, 2.239], [6.497, 7.671, 0.573], [12.034, 5.23, 11.698], [7.107, 4.479, 2.26], [10.049, 12.016, 9.071], [2.547, 12.642, 1.027], [1.295, 3.254, 0.002], [11.265, 10.286, 14.225], [9.854, 6.579, 2.118], [5.551, 4.927, 8.314], [4.542, 10.499, 14.021], [5.114, 3.396, 14.766], [1.033, 8.07, 5.651], [9.561, 13.407, 12.97], [10.745, 2.81, 1.852], [7.094, 13.525, 10.371], [12.239, 14.717, 10.811]], "Si": [[1.831, 9.096, 7.529], [10.829, 8.884, 12.456], [13.778, 0.172, 12.423], [3.157, 2.556, 13.941], [10.607, 4.668, 3.227], [6.925, 4.477, 10.087], [12.589, 0.46, 6.564], [1.494, 1.071, 0.696], [9.401, 0.95, 2.176], [7.173, 4.784, 4.546], [9.836, 4.565, 11.708], [6.916, 2.334, 11.137], [14.578, 14.832, 0.309], [0.313, 6.561, 7.24], [12.049, 7.255, 2.062], [9.246, 11.216, 13.659], [5.836, 6.406, 2.367], [4.691, 9.057, 0.742], [2.5, 11.542, 9.9], [5.424, 3.487, 12.529], [4.124, 14.973, 8.951], [3.401, 9.175, 12.507], [8.905, 13.803, 0.085], [2.781, 7.742, 0.789], [13.816, 3.995, 7.043], [11.282, 6.715, 13.304], [9.65, 14.337, 5.71], [5.284, 2.819, 7.427], [13.674, 0.998, 9.634], [1.363, 13.623, 2.727], [2.433, 10.938, 2.55], [8.266, 11.307, 7.803], [6.202, 12.113, 8.725], [4.511, 10.501, 9.186], [6.235, 0.519, 9.757], [10.915, 9.941, 8.615]], "Te": [[9.178, 5.531, 13.958], [8.757, 8.789, 7.851], [0.88, 9.132, 1.699], [13.231, 7.074, 14.862], [10.756, 13.915, 1.761], [8.224, 12.25, 5.48], [0.77, 11.334, 8.074], [4.769, 13.405, 7.083], [7.716, 11.63, 0.565], [4.944, 8.503, 10.647], [8.419, 9.52, 11.999], [4.793, 10.199, 2.985], [13.02, 5.364, 3.413], [14.843, 13.204, 13.454], [10.363, 0.714, 7.715], [9.478, 4.314, 5.474], [2.485, 7.013, 13.441], [13.241, 2.436, 5.127], [6.504, 7.217, 4.671], [5.192, 3.225, 4.974], [12.527, 3.146, 9.036], [12.386, 9.092, 10.451], [2.663, 13.924, 10.725], [10.65, 8.888, 4.922], [11.964, 13.682, 4.969], [8.073, 0.688, 4.261], [9.337, 2.052, 11.778], [3.358, 5.863, 2.352], [2.163, 0.923, 3.136], [12.57, 9.832, 6.719], [12.842, 1.366, 14.421]]}}, "run_times": ["melt and quench on a learned NEP in LAMMPS, and an anneal on PET-MAD-S 1.6, 6 runs (100 atoms): 916 to 1,300 s each on 4 vCPUs (AMD EPYC).", "r²SCAN+rVV10 relaxation in VASP, 6 runs (100 atoms): 611 to 2,342 s each on 16 vCPUs (AMD EPYC, Intel Xeon).", "r²SCAN response to a field in VASP, 4 runs (100 atoms): 1,673 to 2,777 s each on 16 vCPUs (AMD EPYC, Intel Xeon).", "r²SCAN+rVV10 force constants in VASP, 4 runs (100 atoms): 589 to 992 s each on 16 vCPUs (AMD EPYC, Intel Xeon).", "r²SCAN+rVV10 elastic constants in VASP, 6 runs (100 atoms): 1,105 to 2,338 s each on 16 vCPUs (AMD EPYC, Intel Xeon).", "HSE06 levels in VASP, 4 runs (100 atoms): 146 to 283 s each on 16 vCPUs (AMD EPYC).", "r²SCAN optical spectrum in VASP, 4 runs (100 atoms): 564 to 742 s each on 16 vCPUs (AMD EPYC, Intel Xeon)."]}